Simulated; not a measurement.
{"series": "Core levels of the products of the adsorption of SiHCl3 on the hydroxylated (100) faces of Si and Ge", "what_changes": "the share of Ge", "about": "These values are gathered from the members' own records, and the series may have further members that aren't given here. A pair of members is compared in the methods that have both. The methods disagree on it if two put it in opposite orders, each by more than any stated margin, and it's otherwise too close to tell if one is within that margin. Signs are counted likewise. A percentage is null where the mean size is within the margin. Agreement between methods doesn't show that they're right.", "quantities": [{"quantity": "Si 2p3/2 binding energy from the clean face's vacuum level, in eV", "methods_and_checks": ["Plane-wave PAW DFT in VASP 6.6.1, as the difference of total energies with and without a core hole, corrected on a surface for the hole's periodic images. Each functional takes the same structure, which r²SCAN+rVV10 in our DFT code relaxed, mostly from a learned potential's proposal. Each element's binding energies are tied to one measured line, so the functionals' agreement on their size shows little, and it's their changes between members that test them. The runs have a frozen core, and on our test molecules r²SCAN's 2p shifts of Al, Si, P and S were on average 6 to 7% larger than all-electron PySCF's, by up to 0.6 eV, and some metals' were off by as large a share or more. A small shift whose initial- and final-state parts nearly cancel can be off by a larger one. A member with unlike atoms of an element gives the sort that its note names. Unless the quantity names an element, that atom can be of another element from one member to the next, as the one that binds comes first. Outside metals each face has its own zero, its vacuum level, so a change of binding energy between faces includes that of their potentials, and spectra wouldn't show it as it stands. Members can differ in their site and coverage, and their own records have the known errors."], "members": [{"member": "Si(100)-(2×1), with one OH and one H on each dimer, and every OH on the same side of the row", "note": "2p3/2 of Si in Cl2HSi, bonded to H and 2 Cl, and to O of the surface; its sort is unchecked against measurements", "r²SCAN": 107.38, "HSE06": 107.45, "PBEsol": 107.18}, {"member": "Si₀.₅Ge₀.₅(100), with OH on each dimer's Si and H on its Ge, on alternate sides of the row", "note": "2p3/2 of Si in Cl3Si, bonded to 3 Cl, and to O of the surface; its sort is unchecked against measurements", "r²SCAN": 108.19, "HSE06": 108.29, "PBEsol": 107.94}, {"member": "Ge(100)-(2×1), with one OH and one H on each dimer, and every OH on the same side of the row", "note": "2p3/2 of Si in Cl3Si, bonded to 3 Cl, and to O of the surface; its sort is unchecked against measurements", "r²SCAN": 108.31, "HSE06": 108.41, "PBEsol": 108.05}], "agreement": {"margin": 0.1, "all methods": {"on_each_member's_sign": {"agree": 3, "disagree": 0}, "on_each_pair's_order": {"agree": 3, "disagree": 0}}, "HSE06 against r²SCAN": {"on_each_member's_sign": {"agree": 3, "disagree": 0}, "on_each_pair's_order": {"agree": 3, "disagree": 0}, "mean_difference": 0.09, "mean_absolute_difference_as_percent_of_the_mean_size": 0.1, "mean_absolute_difference_in_changes_between_members_as_percent_of_their_mean_size": 3.2}, "PBEsol against r²SCAN": {"on_each_member's_sign": {"agree": 3, "disagree": 0}, "on_each_pair's_order": {"agree": 3, "disagree": 0}, "mean_difference": -0.237, "mean_absolute_difference_as_percent_of_the_mean_size": 0.2, "mean_absolute_difference_in_changes_between_members_as_percent_of_their_mean_size": 6.5}}}, {"quantity": "shift from free SiHCl3's Si bonded to H and 3 Cl, in eV", "methods_and_checks": ["Plane-wave PAW DFT in VASP 6.6.1, as the difference of total energies with and without a core hole, corrected on a surface for the hole's periodic images. Each functional takes the same structure, which r²SCAN+rVV10 in our DFT code relaxed, mostly from a learned potential's proposal. Each element's binding energies are tied to one measured line, so the functionals' agreement on their size shows little, and it's their changes between members that test them. The runs have a frozen core, and on our test molecules r²SCAN's 2p shifts of Al, Si, P and S were on average 6 to 7% larger than all-electron PySCF's, by up to 0.6 eV, and some metals' were off by as large a share or more. A small shift whose initial- and final-state parts nearly cancel can be off by a larger one. A member with unlike atoms of an element gives the sort that its note names. Unless the quantity names an element, that atom can be of another element from one member to the next, as the one that binds comes first. Outside metals each face has its own zero, its vacuum level, so a change of binding energy between faces includes that of their potentials, and spectra wouldn't show it as it stands. Members can differ in their site and coverage, and their own records have the known errors."], "members": [{"member": "Si(100)-(2×1), with one OH and one H on each dimer, and every OH on the same side of the row", "note": "2p3/2 of Si in Cl2HSi, bonded to H and 2 Cl, and to O of the surface; counted from free SiHCl3's Si bonded to H and 3 Cl; its sort is unchecked against measurements", "r²SCAN": -2.17, "HSE06": -2.16, "PBEsol": -2.2}, {"member": "Si₀.₅Ge₀.₅(100), with OH on each dimer's Si and H on its Ge, on alternate sides of the row", "note": "2p3/2 of Si in Cl3Si, bonded to 3 Cl, and to O of the surface; counted from free SiHCl3's Si bonded to H and 3 Cl; its sort is unchecked against measurements", "r²SCAN": -1.36, "HSE06": -1.32, "PBEsol": -1.44}, {"member": "Ge(100)-(2×1), with one OH and one H on each dimer, and every OH on the same side of the row", "note": "2p3/2 of Si in Cl3Si, bonded to 3 Cl, and to O of the surface; counted from free SiHCl3's Si bonded to H and 3 Cl; its sort is unchecked against measurements", "r²SCAN": -1.24, "HSE06": -1.2, "PBEsol": -1.33}], "agreement": {"margin": 0.1, "all methods": {"on_each_member's_sign": {"agree": 3, "disagree": 0}, "on_each_pair's_order": {"agree": 3, "disagree": 0}}, "HSE06 against r²SCAN": {"on_each_member's_sign": {"agree": 3, "disagree": 0}, "on_each_pair's_order": {"agree": 3, "disagree": 0}, "mean_difference": 0.03, "mean_absolute_difference_as_percent_of_the_mean_size": 1.9, "mean_absolute_difference_in_changes_between_members_as_percent_of_their_mean_size": 3.2}, "PBEsol against r²SCAN": {"on_each_member's_sign": {"agree": 3, "disagree": 0}, "on_each_pair's_order": {"agree": 3, "disagree": 0}, "mean_difference": -0.0667, "mean_absolute_difference_as_percent_of_the_mean_size": 4.2, "mean_absolute_difference_in_changes_between_members_as_percent_of_their_mean_size": 6.5}}}, {"quantity": "Cl 2p3/2 binding energy from the clean face's vacuum level, in eV", "methods_and_checks": ["Plane-wave PAW DFT in VASP 6.6.1, as the difference of total energies with and without a core hole, corrected on a surface for the hole's periodic images. Each functional takes the same structure, which r²SCAN+rVV10 in our DFT code relaxed, mostly from a learned potential's proposal. Each element's binding energies are tied to one measured line, so the functionals' agreement on their size shows little, and it's their changes between members that test them. The runs have a frozen core, and on our test molecules r²SCAN's 2p shifts of Al, Si, P and S were on average 6 to 7% larger than all-electron PySCF's, by up to 0.6 eV, and some metals' were off by as large a share or more. A small shift whose initial- and final-state parts nearly cancel can be off by a larger one. A member with unlike atoms of an element gives the sort that its note names. Unless the quantity names an element, that atom can be of another element from one member to the next, as the one that binds comes first. Outside metals each face has its own zero, its vacuum level, so a change of binding energy between faces includes that of their potentials, and spectra wouldn't show it as it stands. Members can differ in their site and coverage, and their own records have the known errors."], "members": [{"member": "Si(100)-(2×1), with one OH and one H on each dimer, and every OH on the same side of the row", "note": "2p3/2 of Cl, bonded to Si of the surface; its sort is unchecked against measurements", "r²SCAN": 203.58, "HSE06": 203.57, "PBEsol": 203.53}, {"member": "Si₀.₅Ge₀.₅(100), with OH on each dimer's Si and H on its Ge, on alternate sides of the row", "note": "2p3/2 of Cl in Cl3Si, bonded to Si; its sort is unchecked against measurements", "r²SCAN": 204.92, "HSE06": 204.95, "PBEsol": 204.87}, {"member": "Ge(100)-(2×1), with one OH and one H on each dimer, and every OH on the same side of the row", "note": "2p3/2 of Cl in Cl3Si, bonded to Si; its sort is unchecked against measurements", "r²SCAN": 205.05, "HSE06": 205.08, "PBEsol": 204.99}], "agreement": {"margin": 0.1, "all methods": {"on_each_member's_sign": {"agree": 3, "disagree": 0}, "on_each_pair's_order": {"agree": 3, "disagree": 0}}, "HSE06 against r²SCAN": {"on_each_member's_sign": {"agree": 3, "disagree": 0}, "on_each_pair's_order": {"agree": 3, "disagree": 0}, "mean_difference": 0.0167, "mean_absolute_difference_as_percent_of_the_mean_size": 0.0, "mean_absolute_difference_in_changes_between_members_as_percent_of_their_mean_size": 2.7}, "PBEsol against r²SCAN": {"on_each_member's_sign": {"agree": 3, "disagree": 0}, "on_each_pair's_order": {"agree": 3, "disagree": 0}, "mean_difference": -0.0533, "mean_absolute_difference_as_percent_of_the_mean_size": 0.0, "mean_absolute_difference_in_changes_between_members_as_percent_of_their_mean_size": 0.7}}}, {"quantity": "shift from free SiHCl3's Cl bonded to Si, in eV", "methods_and_checks": ["Plane-wave PAW DFT in VASP 6.6.1, as the difference of total energies with and without a core hole, corrected on a surface for the hole's periodic images. Each functional takes the same structure, which r²SCAN+rVV10 in our DFT code relaxed, mostly from a learned potential's proposal. Each element's binding energies are tied to one measured line, so the functionals' agreement on their size shows little, and it's their changes between members that test them. The runs have a frozen core, and on our test molecules r²SCAN's 2p shifts of Al, Si, P and S were on average 6 to 7% larger than all-electron PySCF's, by up to 0.6 eV, and some metals' were off by as large a share or more. A small shift whose initial- and final-state parts nearly cancel can be off by a larger one. A member with unlike atoms of an element gives the sort that its note names. Unless the quantity names an element, that atom can be of another element from one member to the next, as the one that binds comes first. Outside metals each face has its own zero, its vacuum level, so a change of binding energy between faces includes that of their potentials, and spectra wouldn't show it as it stands. Members can differ in their site and coverage, and their own records have the known errors."], "members": [{"member": "Si(100)-(2×1), with one OH and one H on each dimer, and every OH on the same side of the row", "note": "2p3/2 of Cl, bonded to Si of the surface; counted from free SiHCl3's Cl bonded to Si; its sort is unchecked against measurements", "r²SCAN": -3.02, "HSE06": -3.03, "PBEsol": -3.06}, {"member": "Si₀.₅Ge₀.₅(100), with OH on each dimer's Si and H on its Ge, on alternate sides of the row", "note": "2p3/2 of Cl in Cl3Si, bonded to Si; counted from free SiHCl3's Cl bonded to Si; its sort is unchecked against measurements", "r²SCAN": -1.68, "HSE06": -1.64, "PBEsol": -1.72}, {"member": "Ge(100)-(2×1), with one OH and one H on each dimer, and every OH on the same side of the row", "note": "2p3/2 of Cl in Cl3Si, bonded to Si; counted from free SiHCl3's Cl bonded to Si; its sort is unchecked against measurements", "r²SCAN": -1.55, "HSE06": -1.52, "PBEsol": -1.6}], "agreement": {"margin": 0.1, "all methods": {"on_each_member's_sign": {"agree": 3, "disagree": 0}, "on_each_pair's_order": {"agree": 3, "disagree": 0}}, "HSE06 against r²SCAN": {"on_each_member's_sign": {"agree": 3, "disagree": 0}, "on_each_pair's_order": {"agree": 3, "disagree": 0}, "mean_difference": 0.02, "mean_absolute_difference_as_percent_of_the_mean_size": 1.3, "mean_absolute_difference_in_changes_between_members_as_percent_of_their_mean_size": 3.4}, "PBEsol against r²SCAN": {"on_each_member's_sign": {"agree": 3, "disagree": 0}, "on_each_pair's_order": {"agree": 3, "disagree": 0}, "mean_difference": -0.0433, "mean_absolute_difference_as_percent_of_the_mean_size": 2.1, "mean_absolute_difference_in_changes_between_members_as_percent_of_their_mean_size": 0.7}}}, {"quantity": "shift from the substrate's own line, of a surface atom that the species has changed, in eV", "methods_and_checks": ["Plane-wave PAW DFT in VASP 6.6.1, as the difference of total energies with and without a core hole, corrected on a surface for the hole's periodic images. Each functional takes the same structure, which r²SCAN+rVV10 in our DFT code relaxed, mostly from a learned potential's proposal. Each element's binding energies are tied to one measured line, so the functionals' agreement on their size shows little, and it's their changes between members that test them. The runs have a frozen core, and on our test molecules r²SCAN's 2p shifts of Al, Si, P and S were on average 6 to 7% larger than all-electron PySCF's, by up to 0.6 eV, and some metals' were off by as large a share or more. A small shift whose initial- and final-state parts nearly cancel can be off by a larger one. A member with unlike atoms of an element gives the sort that its note names. Unless the quantity names an element, that atom can be of another element from one member to the next, as the one that binds comes first. Outside metals each face has its own zero, its vacuum level, so a change of binding energy between faces includes that of their potentials, and spectra wouldn't show it as it stands. Members can differ in their site and coverage, and their own records have the known errors."], "members": [{"member": "Si(100)-(2×1), with one OH and one H on each dimer, and every OH on the same side of the row", "note": "2p3/2 of surface Si bonded to 3 Si, and to Cl of the species; its sort is unchecked against measurements", "r²SCAN": 1.04, "HSE06": 1.05, "PBEsol": 0.95}, {"member": "Si₀.₅Ge₀.₅(100), with OH on each dimer's Si and H on its Ge, on alternate sides of the row", "note": "2p3/2 of surface Si bonded to H, Si and 2 Ge; its sort is unchecked against measurements", "r²SCAN": 0.15, "HSE06": 0.14, "PBEsol": 0.1}, {"member": "Ge(100)-(2×1), with one OH and one H on each dimer, and every OH on the same side of the row", "note": "3d5/2 of surface Ge bonded to H and 3 Ge; its sort is unchecked against measurements", "r²SCAN": 0.13, "HSE06": 0.12, "PBEsol": 0.1}], "agreement": {"margin": 0.1, "all methods": {"on_each_member's_sign": {"agree": 1, "disagree": 0, "too_close_to_tell": 2}, "on_each_pair's_order": {"agree": 2, "disagree": 0, "too_close_to_tell": 1}}, "HSE06 against r²SCAN": {"on_each_member's_sign": {"agree": 3, "disagree": 0}, "on_each_pair's_order": {"agree": 2, "disagree": 0, "too_close_to_tell": 1}, "mean_difference": -0.00333, "mean_absolute_difference_as_percent_of_the_mean_size": 2.3, "mean_absolute_difference_in_changes_between_members_as_percent_of_their_mean_size": 2.2}, "PBEsol against r²SCAN": {"on_each_member's_sign": {"agree": 1, "disagree": 0, "too_close_to_tell": 2}, "on_each_pair's_order": {"agree": 2, "disagree": 0, "too_close_to_tell": 1}, "mean_difference": -0.0567, "mean_absolute_difference_as_percent_of_the_mean_size": 12.9, "mean_absolute_difference_in_changes_between_members_as_percent_of_their_mean_size": 6.6}}}]}